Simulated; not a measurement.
{"formula": "DyFe5P3", "space_group": "Pnma", "property": "magnetic ground state among collinear orders", "method": {"name": "r²SCAN", "program": "our DFT code", "known_error": "On metals of V to Ni other than oxides and halides in our tests, it told rightly whether a magnet has a net moment or is an antiferromagnet in 82 of 96, made strong magnets' net moments 14% too large on average, and gave moments to 13 of 22 that have no magnetic order. Its competing phases and elements may have used any of our builds. Put on one zero, their energies agreed within 0.13 meV per atom in nine of ten, but about one magnetic run in fifty ended in another state."}, "notes": ["The moments are spins alone, and a site's is that within a sphere whose radius is about 0.4 of its atom's shortest bond.", "A label such as Fe1 counts that element's sites, in the structure's order.", "Dy is calculated as trivalent, with its 4f electrons held in the core, so their moment and levels are left out. Its PAW file is pslibrary's, regenerated with an added f projector that was set by agreement with VASP.", "r²SCAN puts the magnetic metals Cr, Fe and Co too low in energy beside many of their compounds, so one that has been made can seem unstable, most of all where that element is among its competing phases.", "Plain r²SCAN's moments in the antiferromagnetic metals that we tested were about right where the measured ones are large, but 1 to 2 μB too high where those are about 2 μB or less. Plain r²SCAN also gives moments, small or large, to many metals that have no magnetic order."], "caution": "Some of these results are doubtful; see the notes after them.", "values": {"magnetic_order_without_4f_moments": "antiferromagnetic", "kind_of_order_is_decided_in_this_method": true, "net_moment_without_4f_moments_μB_per_formula_unit": 0.0, "site_moments_without_4f_moments_μB": {"Fe1": [2.51, -2.51], "Fe2": [2.46, -2.46], "Fe3": [2.24, -2.24], "Fe4": [2.91, -2.91], "Fe5": [2.55, -2.55], "P1": [0.03, -0.03]}, "list_of_orders": [{"order": "the ground state's order (spins opposed in none of the Fe3–Fe3 pairs at 2.54 Å, none of the Fe2–Fe3 pairs at 2.54 Å, none of the Fe1–Fe2 pairs at 2.58 Å, none of the Fe4–Fe5 pairs at 2.75 Å and all of the Fe3–Fe4 pairs at 2.80 Å)", "energy_meV_per_magnetic_atom": -90}, {"order": "spins opposed in none of the Fe3–Fe3 pairs at 2.54 Å, all of the Fe2–Fe3 pairs at 2.54 Å, none of the Fe1–Fe2 pairs at 2.58 Å, none of the Fe4–Fe5 pairs at 2.75 Å and all of the Fe3–Fe4 pairs at 2.80 Å", "energy_meV_per_magnetic_atom": -21}, {"order": "spins opposed in none of the Fe3–Fe3 pairs at 2.54 Å, none of the Fe2–Fe3 pairs at 2.54 Å, none of the Fe1–Fe2 pairs at 2.58 Å, all of the Fe4–Fe5 pairs at 2.75 Å and all of the Fe3–Fe4 pairs at 2.80 Å", "energy_meV_per_magnetic_atom": -14.6}, {"order": "parallel spins", "energy_meV_per_magnetic_atom": 0}, {"order": "spins opposed in all of the Fe3–Fe3 pairs at 2.54 Å, none of the Fe2–Fe3 pairs at 2.54 Å, none of the Fe1–Fe2 pairs at 2.58 Å, all of the Fe4–Fe5 pairs at 2.75 Å and none of the Fe3–Fe4 pairs at 2.80 Å", "energy_meV_per_magnetic_atom": 9.8}]}, "structure": {"cell": {"a": 12.278, "b": 3.622, "c": 10.733}, "sites": [["Dy", "4c", 0.2078, 0.25, 0.0872], ["Fe", "4c", 0.183, 0.25, 0.7895], ["Fe", "4c", 0.19, 0.25, 0.3803], ["Fe", "4c", 0.4351, 0.25, 0.9635], ["Fe", "4c", 0.4764, 0.25, 0.2201], ["Fe", "4c", 0.4964, 0.25, 0.5894], ["P", "4c", 0.1159, 0.25, 0.5879], ["P", "4c", 0.3785, 0.25, 0.7626], ["P", "4c", 0.3797, 0.25, 0.4118]], "relaxed_in": "r²SCAN", "starting_structure": "a calculated one from the Materials Project"}, "ground_state": {"method": "r²SCAN", "program": "our DFT code", "energy_above_hull_meV_per_atom": 13}, "notes_on_the_results": {"notes": ["By their coarse meshes of k-points, the list's energies can be several meV off.", "Spins are parallel out to 2.77 Å, and opposed in all of the Fe3–Fe4 pairs at 2.80 Å and in all of the Fe2–Fe4 pairs at 2.84 Å.", "This is the lowest state found from 106 collinear starts. The list's distances and energies, per Fe, are from rougher runs with fewer k-points, on one structure close to the final one. With the two compared states relaxed and with the full k-points, this state lies 53 meV per Fe below the state whose large Fe spins are parallel. The list leaves out further states, from +34 up."]}}